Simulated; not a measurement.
{"formula": "Li3TaO4", "space_group": "P2/c", "property": "Seebeck coefficient against doping and temperature", "of": {"carriers": "holes"}, "method": {"name": "Boltzmann equation at a constant relaxation time, on r²SCAN's bands with spin–orbit coupling", "program": "The DFT code and BoltzTraP2 26.3.1", "known_error": "In our only tests with gaps over 1 eV in r²SCAN, on three oxides and TiCoSb, whose gaps reach 2.2 eV, it fell short of all 14 measured coefficients, typically by a third. Our checks add no k-points between the lines that a note describes, so a value can occasionally be off by several times what they show, above all where many bands cross near an edge, as in a supercell."}, "notes": ["Each mass is that of one parabolic band with as many holes and the same conductivity or Seebeck coefficient.", "The values without an axis are for grains of all orientations side by side. In so low a symmetry the axes are the conductivity's principal ones, which are found anew at each doping and temperature.", "While one sign of carrier conducts, the coefficient depends on how the relaxation time changes with energy, and not on its length. The second set of values has scattering in proportion to the density of states, which in doped crystals missed measurements by more, nearly always falling short, and sometimes had the wrong sign.", "Doping only moves the Fermi level in the static crystal's bands, which is crude at 10²¹ per cm³. Phonon drag and polarons are left out, and whether the crystal can be so doped or so heated isn't calculated.", "The remaining notes are on the crystal's structure and ground state.", "In a wide-gap oxide of Ti, V, Nb, Ta, Mo or W, the gap in r²SCAN is typically 0 to 15% below the measured edge of absorption, by our tests."], "caution": "Some of these results are doubtful; see the notes after them.", "values": {"net_doping_per_cm3": [1e+18, 1e+19, 1e+20, 1e+21], "seebeck_coefficient_microvolt_per_K": {"300 K": [710, 512, 318, 153], "600 K": [834, 636, 438, 248], "900 K": [892, 693, 495, 300]}, "seebeck_coefficient_with_scattering_by_density_of_states_microvolt_per_K": {"300 K": [617, 418, 222, 46], "600 K": [739, 541, 343, 155], "900 K": [813, 615, 417, 225]}, "seebeck_coefficient_by_axis_microvolt_per_K": {"best conducting": {"300 K": [686, 488, 294, 122], "600 K": [798, 600, 402, 212], "900 K": [867, 668, 471, 281]}, "second": {"300 K": [729, 531, 337, 171], "600 K": [857, 658, 461, 270], "900 K": [910, 712, 514, 318]}, "third": {"300 K": [766, 569, 376, 208], "600 K": [873, 675, 477, 281], "900 K": [905, 706, 508, 306]}}, "conductivity_over_relaxation_time_1e18_per_ohm_m_s": {"300 K": [0.0058, 0.057, 0.55, 4.2], "600 K": [0.0029, 0.029, 0.29, 2.6], "900 K": [0.0021, 0.021, 0.21, 2.0]}, "conductivity_over_relaxation_time_by_axis_1e18_per_ohm_m_s": {"best conducting": {"300 K": [0.01, 0.1, 0.96, 6.5], "600 K": [0.004, 0.04, 0.39, 3.4], "900 K": [0.0025, 0.025, 0.25, 2.3]}, "second": {"300 K": [0.0043, 0.043, 0.41, 3.4], "600 K": [0.0026, 0.026, 0.25, 2.4], "900 K": [0.0021, 0.021, 0.21, 2.0]}, "third": {"300 K": [0.0028, 0.028, 0.28, 2.6], "600 K": [0.0022, 0.022, 0.22, 2.1], "900 K": [0.0018, 0.018, 0.18, 1.7]}}, "fermi_level_below_the_valence_band_top_eV": {"300 K": [-0.15, -0.09, -0.03, 0.04], "600 K": [-0.39, -0.27, -0.15, -0.02], "900 K": [-0.64, -0.46, -0.28, -0.1]}, "conductivity_mass_in_electron_masses": {"300 K": [4.9, 4.9, 5.1, 6.8], "600 K": [9.7, 9.7, 9.8, 11], "900 K": [13, 13, 13, 14]}, "seebeck_mass_in_electron_masses": {"300 K": [5.3, 5.4, 5.5, 6.3], "600 K": [7.0, 7.0, 7.0, 7.2], "900 K": [7.3, 7.3, 7.3, 7.3]}, "highest_power_factor_over_relaxation_time_1e10_W_per_m_K2_s": {"300 K": 9.7, "600 K": 16, "900 K": 18}, "doping_at_that_power_factor_per_cm3": {"300 K": 9e+20, "600 K": 1e+21, "900 K": 1e+21}, "seebeck_coefficient_at_that_power_factor_microvolt_per_K": {"300 K": 160, "600 K": 248, "900 K": 300}, "gap_of_these_bands_eV": 5.08}, "structure": {"cell": {"a": 6.007, "b": 5.983, "c": 12.771, "beta": 103.52}, "sites": [["Li", "2e", 0, 0.109, 0.25], ["Li", "2e", 0, 0.6668, 0.25], ["Li", "2f", 0.5, 0.6199, 0.25], ["Li", "4g", 0.1249, 0.1253, 0.5828], ["Li", "4g", 0.1739, 0.3767, 0.0915], ["Li", "4g", 0.3248, 0.125, 0.9245], ["Ta", "2f", 0.5, 0.0903, 0.25], ["Ta", "4g", 0.3008, 0.3773, 0.4164], ["O", "4g", 0.0928, 0.386, 0.9119], ["O", "4g", 0.0964, 0.1393, 0.4207], ["O", "4g", 0.2595, 0.1136, 0.7451], ["O", "4g", 0.2711, 0.3612, 0.2583], ["O", "4g", 0.4291, 0.3878, 0.5746], ["O", "4g", 0.4352, 0.1413, 0.0919]], "relaxed_in": "r²SCAN", "starting_structure": "a calculated one from the Materials Project"}, "ground_state": {"method": "r²SCAN", "program": "dft", "energy_above_hull_meV_per_atom": 0, "magnetic_order": "none"}, "notes_on_the_results": {"notes": ["The bands have a gap of 5.08 eV, against a gap of 5.13 eV without spin–orbit coupling.", "The sums count the calculated bands' states within 1.2 eV of the band edges, with BoltzTraP2's limit on the Fermi function's argument (fd._FD_XMAX) set to 60. For the second set, our script finds the mean squared velocity at each energy in bins of 0.005 meV, on up to eight randomly shifted k-meshes.", "BoltzTraP2 interpolated the bands from 1,080 k-points that symmetry leaves distinct, and misses further points near the edges by about 1 meV. The crystal's lattice planes lie up to 12.4 Å apart, so each k-point near a band edge was put on a line of 16 across the zone, at right angles to those planes. As a check, the sums were repeated with lines of half as many, and with a Fourier series that is smoother from one line to the next, each time with other random shifts. That changes the given tables of Seebeck coefficients and conductivities by 4% or less, with a coefficient's size taken as at least 86 μV/K and at most 500.", "The highest power factor is sought among the dopings of 10¹⁷ to 10²¹ per cm³ that give the coefficient the carriers' own sign, and leave the Fermi level within 0.5 eV of the gap. At 600 and 900 K it is still rising at one of those limits."]}, "run_times": {"this_property": ["r²SCAN+SOC single point with band energies, 10 runs (48 atoms, 24 k-points): from 59 s (bands at 33 k-points) to 15 min (bands at 125 k-points) on 16 vCPUs, summing to 52 min.", "BoltzTraP2, band interpolation and Boltzmann transport, 3 runs (48 atoms, 44 bands): from 37 s (544 irreducible k-points) to 54 s (1,080 irreducible k-points) on 4 vCPUs, summing to 2.4 min.", "Together these used 14 vCPU-hours."]}}